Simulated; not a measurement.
{"formula": "Ba2Ho(BO3)2Cl", "space_group": "P2_1/m", "property": "shifts of the vibrations at Γ with pressure", "method": {"name": "harmonic modes at Γ, from force constants by perturbation theory in r²SCAN, in cells with 2% less and more volume, with the shape and atoms relaxed", "program": "Our DFT code, with our own scripts for the modes and their slopes", "known_error": "In our tests on 14 insulators without moments, half of 62 measured slopes, all under 10 cm⁻¹ per GPa, were met within 0.4, and nine in ten within 1.1."}, "notes": ["A Grüneisen parameter is −d ln ν/d ln V, and a slope is that times the frequency over the bulk modulus, both at zero pressure and 0 K.", "In our tests, two codes' Grüneisen parameters differed by up to 0.15 for lines above 170 cm⁻¹, and mostly by up to 0.4 for those from 90 to 150, and none under 90 was compared. For a line near 90 cm⁻¹ that pressure softens fast, they were −5.9 and −4.4.", "Polar modes are taken at their transverse frequencies.", "The cell's angles change too, so the axes' changes needn't add up to the volume's.", "Our tests of these vibrations against measurement had no crystal with a partly filled 4f shell in the core.", "The remaining notes are on the crystal's structure and ground state.", "Ho is calculated as trivalent, with its 4f electrons held in the core, so their moment and levels are left out. Its PAW file is pslibrary's, regenerated with an added f projector that was set by agreement with VASP.", "The gap in r²SCAN is usually too narrow, but the 4f levels that are left out, above all Pr's and Tb's, can really lie inside a wide gap, and make the real one narrower still."], "structure": {"cell": {"a": 6.412, "b": 5.297, "c": 11.283, "beta": 96.17}, "sites": [["Ba", "2e", 0.0915, 0.25, 0.205], ["Ba", "2e", 0.3433, 0.25, 0.5757], ["Ho", "2e", 0.3484, 0.25, 0.9138], ["B", "2e", 0.6232, 0.25, 0.2733], ["B", "2e", 0.7898, 0.25, 0.9278], ["O", "2e", 0.4761, 0.25, 0.3531], ["O", "2e", 0.9938, 0.25, 0.9075], ["O", "4f", 0.2921, 0.5272, 0.764], ["O", "4f", 0.3255, 0.5303, 0.0649], ["Cl", "2e", 0.8513, 0.25, 0.5869]], "relaxed_in": "r²SCAN", "starting_structure": "a measured one from the Crystallography Open Database"}, "values": {"highest_mode_slope_cm-1_per_GPa": 7.5, "highest_mode_gruneisen_parameter": 0.4, "least_gruneisen_parameter_of_modes_from_50_cm-1": -0.09, "modes": [{"frequency_cm-1": 51, "symmetry": "Bu", "allowed_in": "infrared", "gruneisen_parameter": 0.3, "slope_cm-1_per_GPa": 0.2, "kinetic_energy_and_motion": "Ba 54%, Ho 22%"}, {"frequency_cm-1": 55, "symmetry": "Bg", "allowed_in": "Raman", "gruneisen_parameter": 0.1, "slope_cm-1_per_GPa": 0.1, "kinetic_energy_and_motion": "Ba 78%, O 15%"}, {"frequency_cm-1": 55, "symmetry": "Au", "allowed_in": "infrared", "gruneisen_parameter": 0.3, "slope_cm-1_per_GPa": 0.2, "kinetic_energy_and_motion": "Ba 66%"}, {"frequency_cm-1": 62, "symmetry": "Ag", "allowed_in": "Raman", "gruneisen_parameter": 0.4, "slope_cm-1_per_GPa": 0.3, "kinetic_energy_and_motion": "Ba 80%"}, {"frequency_cm-1": 71, "symmetry": "Ag", "allowed_in": "Raman", "gruneisen_parameter": 1.3, "slope_cm-1_per_GPa": 1.3, "kinetic_energy_and_motion": "Ba 70%, Ho 15%"}, {"frequency_cm-1": 83, "symmetry": "Bu", "allowed_in": "infrared", "gruneisen_parameter": 3.6, "slope_cm-1_per_GPa": 4.1, "kinetic_energy_and_motion": "Ba 62%, Cl 35%"}, {"frequency_cm-1": 83, "symmetry": "Bg", "allowed_in": "Raman", "gruneisen_parameter": 1.4, "slope_cm-1_per_GPa": 1.6, "kinetic_energy_and_motion": "Ba 88%"}, {"frequency_cm-1": 85, "symmetry": "Ag", "allowed_in": "Raman", "gruneisen_parameter": 2.9, "slope_cm-1_per_GPa": 3.4, "kinetic_energy_and_motion": "Ba 60%, Cl 28%"}, {"frequency_cm-1": 90, "symmetry": "Au", "allowed_in": "infrared", "gruneisen_parameter": 4.4, "slope_cm-1_per_GPa": 5.4, "kinetic_energy_and_motion": "Cl 47%, Ba 34%"}, {"frequency_cm-1": 99, "symmetry": "Ag", "allowed_in": "Raman", "gruneisen_parameter": 1.7, "slope_cm-1_per_GPa": 2.4, "kinetic_energy_and_motion": "Ba 43%, Cl 38%"}, {"frequency_cm-1": 101, "symmetry": "Au", "allowed_in": "infrared", "gruneisen_parameter": 2.4, "slope_cm-1_per_GPa": 3.3, "kinetic_energy_and_motion": "Ba 43%, Ho 28%, Cl 21%"}, {"frequency_cm-1": 102, "symmetry": "Bu", "allowed_in": "infrared", "gruneisen_parameter": 1.5, "slope_cm-1_per_GPa": 2.1, "kinetic_energy_and_motion": "Cl 39%, Ba 30%, Ho 26%"}, {"frequency_cm-1": 102, "symmetry": "Bg", "allowed_in": "Raman", "gruneisen_parameter": 2.7, "slope_cm-1_per_GPa": 3.9, "kinetic_energy_and_motion": "Cl 68%, O 25%"}, {"frequency_cm-1": 110, "symmetry": "Ag", "allowed_in": "Raman", "gruneisen_parameter": 2.9, "slope_cm-1_per_GPa": 4.4, "kinetic_energy_and_motion": "Ba 58%, Cl 17%"}, {"frequency_cm-1": 124, "symmetry": "Ag", "allowed_in": "Raman", "gruneisen_parameter": 1.1, "slope_cm-1_per_GPa": 1.9, "kinetic_energy_and_motion": "Ho 63%, Ba 30%"}, {"frequency_cm-1": 126, "symmetry": "Bg", "allowed_in": "Raman", "gruneisen_parameter": 1.5, "slope_cm-1_per_GPa": 2.6, "kinetic_energy_and_motion": "O 64%, Ba 15%"}, {"frequency_cm-1": 126, "symmetry": "Bu", "allowed_in": "infrared", "gruneisen_parameter": 1.6, "slope_cm-1_per_GPa": 2.8, "kinetic_energy_and_motion": "Ba 76%"}, {"frequency_cm-1": 135, "symmetry": "Bu", "allowed_in": "infrared", "gruneisen_parameter": 1.4, "slope_cm-1_per_GPa": 2.6, "kinetic_energy_and_motion": "Ba 49%, Ho 32%"}, {"frequency_cm-1": 138, "symmetry": "Bg", "allowed_in": "Raman", "gruneisen_parameter": 1.3, "slope_cm-1_per_GPa": 2.5, "kinetic_energy_and_motion": "Ho 64%"}, {"frequency_cm-1": 153, "symmetry": "Au", "allowed_in": "infrared", "gruneisen_parameter": 1.0, "slope_cm-1_per_GPa": 2.1, "kinetic_energy_and_motion": "O 81%; turns BO₃ groups"}, {"frequency_cm-1": 154, "symmetry": "Ag", "allowed_in": "Raman", "gruneisen_parameter": 1.1, "slope_cm-1_per_GPa": 2.3, "kinetic_energy_and_motion": "Ho 50%, Ba 24%, O 19%"}, {"frequency_cm-1": 156, "symmetry": "Bu", "allowed_in": "infrared", "gruneisen_parameter": 2.2, "slope_cm-1_per_GPa": 4.8, "kinetic_energy_and_motion": "Cl 61%, Ba 20%"}, {"frequency_cm-1": 166, "symmetry": "Ag", "allowed_in": "Raman", "gruneisen_parameter": 1.7, "slope_cm-1_per_GPa": 3.9, "kinetic_energy_and_motion": "Cl 86%"}, {"frequency_cm-1": 169, "symmetry": "Bg", "allowed_in": "Raman", "gruneisen_parameter": 1.0, "slope_cm-1_per_GPa": 2.4, "kinetic_energy_and_motion": "O 76%"}, {"frequency_cm-1": 180, "symmetry": "Bu", "allowed_in": "infrared", "gruneisen_parameter": 0.8, "slope_cm-1_per_GPa": 2.0, "kinetic_energy_and_motion": "O 82%"}, {"frequency_cm-1": 182, "symmetry": "Au", "allowed_in": "infrared", "gruneisen_parameter": 0.95, "slope_cm-1_per_GPa": 2.4, "kinetic_energy_and_motion": "O 77%"}, {"frequency_cm-1": 185, "symmetry": "Ag", "allowed_in": "Raman", "gruneisen_parameter": 1.21, "slope_cm-1_per_GPa": 3.1, "kinetic_energy_and_motion": "O 55%, Ho 20%, Ba 18%"}, {"frequency_cm-1": 206, "symmetry": "Au", "allowed_in": "infrared", "gruneisen_parameter": 1.41, "slope_cm-1_per_GPa": 4.0, "kinetic_energy_and_motion": "O 98%; turns BO₃ groups"}, {"frequency_cm-1": 207, "symmetry": "Bu", "allowed_in": "infrared", "gruneisen_parameter": 2.22, "slope_cm-1_per_GPa": 6.3, "kinetic_energy_and_motion": "O 60%, Cl 25%"}, {"frequency_cm-1": 210, "symmetry": "Ag", "allowed_in": "Raman", "gruneisen_parameter": 2.05, "slope_cm-1_per_GPa": 6.0, "kinetic_energy_and_motion": "O 85%"}, {"frequency_cm-1": 225, "symmetry": "Bg", "allowed_in": "Raman", "gruneisen_parameter": 1.71, "slope_cm-1_per_GPa": 5.3, "kinetic_energy_and_motion": "O 82%; turns BO₃ groups"}, {"frequency_cm-1": 236, "symmetry": "Bu", "allowed_in": "infrared", "gruneisen_parameter": 2.27, "slope_cm-1_per_GPa": 7.4, "kinetic_energy_and_motion": "O 71%"}, {"frequency_cm-1": 237, "symmetry": "Au", "allowed_in": "infrared", "gruneisen_parameter": 1.35, "slope_cm-1_per_GPa": 4.4, "kinetic_energy_and_motion": "O 81%"}, {"frequency_cm-1": 247, "symmetry": "Ag", "allowed_in": "Raman", "gruneisen_parameter": 1.72, "slope_cm-1_per_GPa": 5.9, "kinetic_energy_and_motion": "O 82%"}, {"frequency_cm-1": 251, "symmetry": "Bg", "allowed_in": "Raman", "gruneisen_parameter": 1.55, "slope_cm-1_per_GPa": 5.4, "kinetic_energy_and_motion": "O 96%; turns BO₃ groups"}, {"frequency_cm-1": 260, "symmetry": "Bu", "allowed_in": "infrared", "gruneisen_parameter": 1.66, "slope_cm-1_per_GPa": 6.0, "kinetic_energy_and_motion": "O 75%; shifts BO₃ groups"}, {"frequency_cm-1": 266, "symmetry": "Ag", "allowed_in": "Raman", "gruneisen_parameter": 1.26, "slope_cm-1_per_GPa": 4.6, "kinetic_energy_and_motion": "O 80%, B 16%; shifts BO₃ groups"}, {"frequency_cm-1": 267, "symmetry": "Bg", "allowed_in": "Raman", "gruneisen_parameter": 1.81, "slope_cm-1_per_GPa": 6.7, "kinetic_energy_and_motion": "O 90%; turns BO₃ groups"}, {"frequency_cm-1": 282, "symmetry": "Au", "allowed_in": "infrared", "gruneisen_parameter": 1.81, "slope_cm-1_per_GPa": 7.1, "kinetic_energy_and_motion": "O 95%; turns BO₃ groups"}, {"frequency_cm-1": 307, "symmetry": "Bu", "allowed_in": "infrared", "gruneisen_parameter": 1.39, "slope_cm-1_per_GPa": 5.9, "kinetic_energy_and_motion": "O 74%, Ho 15%"}, {"frequency_cm-1": 312, "symmetry": "Au", "allowed_in": "infrared", "gruneisen_parameter": 1.7, "slope_cm-1_per_GPa": 7.3, "kinetic_energy_and_motion": "O 93%; turns BO₃ groups"}, {"frequency_cm-1": 326, "symmetry": "Ag", "allowed_in": "Raman", "gruneisen_parameter": 1.32, "slope_cm-1_per_GPa": 6.0, "kinetic_energy_and_motion": "O 76%, B 16%; shifts BO₃ groups"}, {"frequency_cm-1": 336, "symmetry": "Bg", "allowed_in": "Raman", "gruneisen_parameter": 1.43, "slope_cm-1_per_GPa": 6.7, "kinetic_energy_and_motion": "O 96%; turns BO₃ groups"}, {"frequency_cm-1": 347, "symmetry": "Bu", "allowed_in": "infrared", "gruneisen_parameter": 0.75, "slope_cm-1_per_GPa": 3.6, "kinetic_energy_and_motion": "O 79%, B 16%; shifts BO₃ groups"}, {"frequency_cm-1": 357, "symmetry": "Ag", "allowed_in": "Raman", "gruneisen_parameter": 1.06, "slope_cm-1_per_GPa": 5.2, "kinetic_energy_and_motion": "O 77%, B 19%; shifts BO₃ groups"}, {"frequency_cm-1": 563, "symmetry": "Au", "allowed_in": "infrared", "gruneisen_parameter": 0.26, "slope_cm-1_per_GPa": 2.0, "kinetic_energy_and_motion": "O 90%; bends BO₃ groups"}, {"frequency_cm-1": 584, "symmetry": "Bg", "allowed_in": "Raman", "gruneisen_parameter": 0.19, "slope_cm-1_per_GPa": 1.6, "kinetic_energy_and_motion": "O 90%; bends BO₃ groups"}, {"frequency_cm-1": 586, "symmetry": "Au", "allowed_in": "infrared", "gruneisen_parameter": 0.18, "slope_cm-1_per_GPa": 1.4, "kinetic_energy_and_motion": "O 89%; bends BO₃ groups"}, {"frequency_cm-1": 594, "symmetry": "Bg", "allowed_in": "Raman", "gruneisen_parameter": 0.26, "slope_cm-1_per_GPa": 2.1, "kinetic_energy_and_motion": "O 90%; bends BO₃ groups"}, {"frequency_cm-1": 596, "symmetry": "Ag", "allowed_in": "Raman", "gruneisen_parameter": 0.49, "slope_cm-1_per_GPa": 4.1, "kinetic_energy_and_motion": "O 92%; bends BO₃ groups"}, {"frequency_cm-1": 602, "symmetry": "Bu", "allowed_in": "infrared", "gruneisen_parameter": 0.52, "slope_cm-1_per_GPa": 4.3, "kinetic_energy_and_motion": "O 91%; bends BO₃ groups"}, {"frequency_cm-1": 647, "symmetry": "Ag", "allowed_in": "Raman", "gruneisen_parameter": 0.47, "slope_cm-1_per_GPa": 4.2, "kinetic_energy_and_motion": "O 91%; bends BO₃ groups"}, {"frequency_cm-1": 662, "symmetry": "Bu", "allowed_in": "infrared", "gruneisen_parameter": 0.49, "slope_cm-1_per_GPa": 4.5, "kinetic_energy_and_motion": "O 87%; bends BO₃ groups"}, {"frequency_cm-1": 747, "symmetry": "Ag", "allowed_in": "Raman", "gruneisen_parameter": -0.07, "slope_cm-1_per_GPa": -0.8, "kinetic_energy_and_motion": "B 78%, O 22%; bends BO₃ groups"}, {"frequency_cm-1": 748, "symmetry": "Bu", "allowed_in": "infrared", "gruneisen_parameter": -0.09, "slope_cm-1_per_GPa": -1.0, "kinetic_energy_and_motion": "B 79%, O 20%; bends BO₃ groups"}, {"frequency_cm-1": 758, "symmetry": "Bu", "allowed_in": "infrared", "gruneisen_parameter": -0.07, "slope_cm-1_per_GPa": -0.7, "kinetic_energy_and_motion": "B 76%, O 24%; bends BO₃ groups"}, {"frequency_cm-1": 761, "symmetry": "Ag", "allowed_in": "Raman", "gruneisen_parameter": -0.05, "slope_cm-1_per_GPa": -0.5, "kinetic_energy_and_motion": "B 77%, O 23%; bends BO₃ groups"}, {"frequency_cm-1": 944, "symmetry": "Ag", "allowed_in": "Raman", "gruneisen_parameter": 0.39, "slope_cm-1_per_GPa": 5.1, "kinetic_energy_and_motion": "O 100%; stretches B–O symmetrically"}, {"frequency_cm-1": 946, "symmetry": "Bu", "allowed_in": "infrared", "gruneisen_parameter": 0.4, "slope_cm-1_per_GPa": 5.2, "kinetic_energy_and_motion": "O 100%; stretches B–O symmetrically"}, {"frequency_cm-1": 959, "symmetry": "Bu", "allowed_in": "infrared", "gruneisen_parameter": 0.35, "slope_cm-1_per_GPa": 4.7, "kinetic_energy_and_motion": "O 99%; stretches B–O symmetrically"}, {"frequency_cm-1": 968, "symmetry": "Ag", "allowed_in": "Raman", "gruneisen_parameter": 0.35, "slope_cm-1_per_GPa": 4.8, "kinetic_energy_and_motion": "O 99%; stretches B–O symmetrically"}, {"frequency_cm-1": 1183, "symmetry": "Au", "allowed_in": "infrared", "gruneisen_parameter": 0.35, "slope_cm-1_per_GPa": 5.8, "kinetic_energy_and_motion": "B 75%, O 25%; stretches B–O antisymmetrically"}, {"frequency_cm-1": 1204, "symmetry": "Bg", "allowed_in": "Raman", "gruneisen_parameter": 0.39, "slope_cm-1_per_GPa": 6.5, "kinetic_energy_and_motion": "B 73%, O 27%; stretches B–O antisymmetrically"}, {"frequency_cm-1": 1213, "symmetry": "Au", "allowed_in": "infrared", "gruneisen_parameter": 0.47, "slope_cm-1_per_GPa": 7.8, "kinetic_energy_and_motion": "B 75%, O 25%; stretches B–O antisymmetrically"}, {"frequency_cm-1": 1216, "symmetry": "Bg", "allowed_in": "Raman", "gruneisen_parameter": 0.41, "slope_cm-1_per_GPa": 6.9, "kinetic_energy_and_motion": "B 75%, O 25%; stretches B–O antisymmetrically"}, {"frequency_cm-1": 1268, "symmetry": "Bu", "allowed_in": "infrared", "gruneisen_parameter": 0.37, "slope_cm-1_per_GPa": 6.6, "kinetic_energy_and_motion": "B 74%, O 26%; stretches B–O antisymmetrically"}, {"frequency_cm-1": 1284, "symmetry": "Ag", "allowed_in": "Raman", "gruneisen_parameter": 0.32, "slope_cm-1_per_GPa": 5.7, "kinetic_energy_and_motion": "B 73%, O 27%; stretches B–O antisymmetrically"}, {"frequency_cm-1": 1342, "symmetry": "Ag", "allowed_in": "Raman", "gruneisen_parameter": 0.41, "slope_cm-1_per_GPa": 7.6, "kinetic_energy_and_motion": "B 74%, O 26%; stretches B–O antisymmetrically"}, {"frequency_cm-1": 1348, "symmetry": "Bu", "allowed_in": "infrared", "gruneisen_parameter": 0.4, "slope_cm-1_per_GPa": 7.5, "kinetic_energy_and_motion": "B 72%, O 28%; stretches B–O antisymmetrically"}], "bulk_modulus_GPa": 72, "percent_change_of_axes_for_1_percent_of_volume": {"a": 0.19, "b": 0.19, "c": 0.58}}, "ground_state": {"method": "r²SCAN", "program": "our DFT code", "energy_above_hull_meV_per_atom": 0, "magnetic_order_without_4f_moments": "none"}, "notes_on_the_results": {"notes": ["A separate calculation of its harmonic spectrum, by frozen waves, found no imaginary mode at its own wavevectors."]}, "run_times": {"this_property": ["Our DFT code, r²SCAN relaxation in a fixed cell, 7 runs (24 atoms, 108 k-points): from 23 s (3 steps) to 67 s (6 steps) on 16 vCPUs (AMD EPYC), summing to 4.4 min.", "Our DFT code, r²SCAN DFPT Γ-point phonons with their ground state, 3 runs (24 atoms, 24 k-points): 9.4 to 15 min each on 16 vCPUs (Intel Xeon), summing to 35 min.", "Together these used 11 vCPU-hours."]}}